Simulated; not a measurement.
{"formula": "Ti5Sb3", "space_group": "Pnma", "property": "a calculation that gave no result", "of": {"calculation": "magnetocrystalline anisotropy", "settings": {"functional": "r2SCAN", "self-consistent": false}}, "method": {"name": "magnetocrystalline anisotropy, for the crystal as relaxed in r²SCAN", "program": "dft"}, "caution": "The crystal's structure or ground state is in some doubt; see the notes after the results.", "structure": {"cell": {"a": 10.233, "b": 8.322, "c": 7.193}, "sites": [["Ti", "4c", 0.0046, 0.25, 0.0224], ["Ti", "4c", 0.2368, 0.25, 0.32], ["Ti", "4c", 0.2801, 0.25, 0.8291], ["Ti", "8d", 0.0589, 0.0632, 0.7059], ["Sb", "4c", 0.4748, 0.25, 0.0893], ["Sb", "8d", 0.177, 0.5089, 0.0671]], "relaxed_in": "r²SCAN", "starting_structure": "a measured one from the Crystallography Open Database"}, "ground_state": {"method": "r²SCAN", "program": "dft", "energy_above_hull_meV_per_atom": 0, "magnetic_order": "antiferromagnetic", "kind_of_order_is_decided_in_this_method": false}, "notes_on_the_results": {"notes": ["The anisotropy is not settled, since the spins' response to spin–orbit coupling could not be solved.", "The remaining notes are on the crystal's structure and ground state.", "Learned potentials relaxed some other structures of this formula and put them higher, and DFT didn't calculate them, so one may still be lower.", "The magnetic order is undecided, since the lowest states are too close to rank with confidence. DFT often gives a metal weak moments that the real one lacks, so this one's may not be real.", "In its magnetic order, a distortion strains the crystal by up to 0.3% and shifts atoms by up to 0.04 Å, which is averaged out in the structure that is given."]}, "run_times": {"this_calculation": ["r²SCAN single point with force-theorem magnetic anisotropy, stopped by an error (64 atoms, 36 k-points, spin-polarised): 29 min on 16 vCPUs (AMD EPYC)."]}}